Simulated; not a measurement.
{"material": "amorphous SiO₂/largely crystalline HfO₂ with an oxide layer of 75% Sc and 25% Mg", "family": "dipole layers between amorphous silica and largely crystalline hafnia", "design": {"dopant": "Mg", "codopant": "Sc", "share": 75}, "added_cations_1e14_per_cm2": {"Mg": 1.81, "Sc": 5.44}, "method": "Learned potentials made this structure. NEP89 quenched the two films, and PET-MAD relaxed them, and then, with every mass set to 25 u, melted the middle of the stack at 5000 K, held it at 3200 K for 4.5 ps, cooled it to 1400 K in 9 ps and then to 100 K, and relaxed it. r²SCAN at 500 eV (PAW, Γ point, dipole correction) then relaxed it for up to 12 steps, towards 0.12 eV/Å. Atoms tagged 0 stayed where the potentials put them, and those tagged 2 moved as one body. The undoped stacks' and crystalline oxides' values were calculated beforehand in the DFT code, with the same PAW files. A threshold shift is the vacuum step of a blank, which is the same stack with a layer of HfO₂, less this stack's.", "check_against_measurements": "This method missed its check: for six elements, differences between mean shifts were 0.32 V off, where 0.25 was allowed and predicting no change gives 0.44. That supports a large change's direction, and not its size. The other quantities are unchecked. Measured with Sc alone, in other stacks: −0.05 V for a whole film of its oxide, with fixed charge taken out (Adachi et al., ECS Transactions 11(4), 157, 2007).", "limits": "There is no silicon channel, gate metal or fixed charge, and the layer was put at the interface by hand. The potentials have no explicit long-range electrostatics. PET-MAD's energies favour large dipoles more than r²SCAN's do, so it probably exaggerates differences between layers. The slab's free faces can set its gap. The melt's height is fixed by an assumed volume for each oxide, which the added thickness mostly repeats.", "note": "This is one small glass. Its step scatters from glass to glass by 0.6 to 1.2 V, depending on the layer, so only the mean of many is a prediction. A state's shares are as the DFT code divides it among the atoms, and another division would give other shares.", "zero_of_the_shifts": "The blank only adds HfO₂ to HfO₂, which should shift nothing, yet its vacuum step lies 0.26 ± 0.05 V from that of the stack with no layer, for an unknown cause. So the zero of these shifts is unsure by about that much, and those from the blank were mostly more negative than the measured ones. This layer's mean shift is negative from the blank and positive from the stack with no layer, so the calculation doesn't show which way it moves a threshold.", "threshold_shift_of_all_cells_V": {"mean": -0.183, "standard_error": 0.07, "cells": 128, "mean_from_the_stack_with_no_layer": 0.082}, "r2SCAN": {"vacuum_step_hafnia_less_silica_eV": -1.113, "slab_gap_eV": 4.139, "highest_filled_state_shares": {"O": 0.94, "Si": 0.05, "Hf": 0.0, "Sc": 0.0, "Mg": 0.01}, "lowest_empty_state_shares": {"O": 0.39, "Si": 0.0, "Hf": 0.6, "Sc": 0.0, "Mg": 0.0}, "threshold_shift_V": 0.365, "largest_force_left_eV_per_angstrom": 0.088, "dopants": {"Mg": {"effective_coordination_number": 4.32, "oxygen_bond_angstrom": 1.989, "share_of_its_oxygens_on_Si": 0.62, "share_of_its_oxygens_on_Hf": 0.38}, "Sc": {"effective_coordination_number": 4.8, "oxygen_bond_angstrom": 2.051, "share_of_its_oxygens_on_Si": 0.35, "share_of_its_oxygens_on_Hf": 0.65}}, "Si_O_Si_bridges": 43, "oxygens_on_one_Si": 10, "O_O_bonds": 0}, "structure_from_the_learned_potentials": {"cell_angstrom": [10.5, 10.5, 28.0], "elements": "O Si Si O Si Si O O O O O O O O Si Si O Si O O Si O Si O O O O O O O O O Si Si Si Si O Si O O O O O O O O O Si Si Si O O Si O Si Si Si O O Si O Si O O O O O O O O Si O O O O Hf O Hf Hf O O Hf O O Hf O O O O O O O O O Hf O O O O Hf Hf O Hf Hf Hf O O Hf O Hf O O Hf Hf Hf O Hf O Hf Hf O Hf O O O O O O O O O O O O Hf O O Hf O O Hf Hf O O Sc O O O O O O Sc Sc O Mg Sc O Mg O O Sc O Sc", "tags": "0011110101001001111010101000011110000011100111111000010001011110000010012121122121112112222211121212122112222122222112121111111221211112222112121111111111111111111", "positions_angstrom": [[3.792, 8.636, 7.479], [7.759, 6.128, 5.746], [8.598, 0.99, 8.422], [4.326, 6.79, 11.825], [10.175, 8.883, 8.485], [1.78, 9.563, 10.737], [2.529, 9.743, 5.549], [4.1, 5.081, 9.658], [0.84, 8.974, 7.353], [9.632, 7.392, 8.769], [9.82, 1.981, 7.881], [0.315, 0.647, 5.861], [2.683, 8.234, 10.511], [5.934, 2.507, 5.455], [5.158, 8.145, 8.22], [6.13, 10.269, 11.902], [8.285, 3.196, 11.51], [3.044, 1.311, 8.93], [1.61, 4.722, 11.075], [5.305, 6.587, 7.837], [2.2, 2.827, 13.968], [7.894, 6.068, 7.357], [4.888, 4.353, 10.863], [7.062, 10.428, 5.409], [6.984, 2.919, 9.281], [6.581, 5.103, 5.297], [7.075, 1.338, 7.607], [5.059, 8.904, 5.172], [7.426, 7.683, 5.336], [5.238, 8.36, 9.778], [4.763, 9.275, 12.084], [6.045, 0.53, 10.434], [7.625, 4.035, 10.293], [0.003, 4.905, 5.884], [1.467, 10.311, 6.634], [2.9, 5.617, 5.678], [6.392, 8.9, 7.477], [5.436, 4.038, 5.763], [6.373, 3.958, 14.395], [4.276, 4.318, 12.333], [0.298, 9.412, 9.935], [0.161, 3.307, 5.731], [8.515, 2.015, 5.558], [6.414, 4.927, 10.857], [1.229, 9.619, 12.235], [1.992, 2.438, 12.391], [2.512, 2.667, 9.628], [9.303, 1.952, 11.248], [5.727, 1.821, 9.447], [7.073, 1.446, 5.989], [10.377, 5.223, 7.483], [4.625, 1.343, 8.187], [3.629, 8.592, 5.843], [8.726, 4.973, 9.585], [6.535, 8.962, 5.838], [9.963, 1.967, 6.261], [4.356, 5.309, 8.102], [0.146, 2.51, 10.599], [9.2, 5.596, 5.163], [1.596, 3.158, 10.942], [2.76, 0.197, 10.108], [4.226, 8.126, 10.999], [8.994, 9.934, 8.066], [1.372, 5.433, 5.21], [4.016, 4.548, 5.091], [2.956, 5.472, 7.304], [5.168, 4.098, 7.378], [2.117, 0.875, 7.708], [9.433, 0.959, 12.476], [3.246, 7.139, 5.271], [9.157, 5.873, 8.336], [8.654, 0.992, 10.035], [4.309, 7.5, 22.908], [9.544, 1.373, 17.294], [0.812, 10.314, 22.864], [6.039, 0.137, 18.801], [4.378, 9.066, 19.155], [0.811, 3.695, 21.374], [4.312, 8.946, 21.387], [0.941, 7.376, 15.675], [6.063, 5.11, 20.892], [2.439, 5.098, 18.733], [6.094, 9.381, 17.201], [7.724, 1.236, 19.024], [4.31, 3.694, 21.376], [2.578, 9.346, 17.24], [4.594, 9.07, 15.221], [6.063, 10.36, 20.902], [0.81, 5.06, 22.849], [7.809, 10.314, 22.863], [7.813, 5.061, 22.849], [2.561, 5.108, 20.893], [7.864, 3.849, 19.272], [7.688, 9.529, 15.038], [2.748, 0.126, 18.826], [7.808, 2.256, 22.905], [0.59, 6.471, 18.686], [7.808, 7.501, 22.907], [7.443, 9.344, 12.039], [6.06, 6.356, 22.479], [2.344, 5.907, 15.472], [4.309, 2.254, 22.907], [0.811, 8.948, 21.389], [7.842, 2.64, 17.538], [6.095, 10.489, 15.288], [2.562, 2.58, 21.092], [9.561, 7.833, 21.097], [7.811, 8.947, 21.388], [9.56, 10.36, 20.907], [6.303, 5.547, 15.52], [6.06, 7.833, 21.096], [2.56, 10.361, 20.904], [9.56, 6.355, 22.479], [9.559, 1.113, 22.488], [2.56, 6.356, 22.479], [0.806, 9.45, 19.238], [9.55, 5.138, 18.805], [0.811, 2.256, 22.903], [9.412, 10.4, 18.742], [6.06, 1.109, 22.486], [0.809, 3.914, 19.253], [0.954, 8.088, 17.563], [4.26, 4.409, 19.149], [9.706, 8.138, 13.151], [5.789, 6.786, 17.526], [6.58, 4.217, 17.083], [9.49, 3.94, 17.141], [9.56, 2.581, 21.093], [4.315, 10.312, 22.86], [7.981, 6.702, 15.823], [4.312, 5.06, 22.849], [8.058, 6.417, 18.748], [4.325, 6.324, 15.446], [1.597, 1.498, 18.114], [4.366, 8.183, 17.14], [9.562, 5.108, 20.891], [6.059, 2.581, 21.092], [7.81, 3.695, 21.374], [2.561, 7.834, 21.097], [6.506, 1.382, 16.642], [0.657, 2.684, 16.903], [2.561, 1.111, 22.486], [7.791, 9.208, 19.237], [0.811, 7.5, 22.908], [8.024, 7.85, 14.124], [3.689, 2.366, 14.42], [2.529, 7.058, 13.689], [6.34, 6.848, 13.842], [9.587, 8.886, 17.375], [2.082, 4.484, 14.072], [1.108, 2.252, 15.037], [5.239, 2.833, 13.368], [7.7, 7.89, 17.488], [4.404, 1.198, 18.775], [1.019, 8.26, 13.758], [9.491, 9.616, 11.873], [1.936, 4.378, 16.864], [2.698, 5.57, 12.359], [2.846, 6.772, 17.567], [5.968, 0.766, 13.235], [4.535, 7.604, 13.742], [4.935, 2.725, 10.588], [6.197, 5.218, 18.786]]}, "structure_after_r2SCAN": {"cell_angstrom": [10.5, 10.5, 28.0], "elements": "O Si Si O Si Si O O O O O O O O Si Si O Si O O Si O Si O O O O O O O O O Si Si Si Si O Si O O O O O O O O O Si Si Si O O Si O Si Si Si O O Si O Si O O O O O O O O Si O O O O Hf O Hf Hf O O Hf O O Hf O O O O O O O O O Hf O O O O Hf Hf O Hf Hf Hf O O Hf O Hf O O Hf Hf Hf O Hf O Hf Hf O Hf O O O O O O O O O O O O Hf O O Hf O O Hf Hf O O Sc O O O O O O Sc Sc O Mg Sc O Mg O O Sc O Sc", "tags": "0011110101001001111010101000011110000011100111111000010001011110000010012121122121112112222211121212122112222122222112121111111221211112222112121111111111111111111", "positions_angstrom": [[3.792, 8.636, 7.479], [7.759, 6.128, 5.746], [8.598, 0.99, 8.42], [4.274, 6.837, 11.766], [10.168, 8.888, 8.471], [1.764, 9.632, 10.712], [2.529, 9.743, 5.549], [4.076, 5.103, 9.648], [0.84, 8.974, 7.353], [9.626, 7.4, 8.762], [9.82, 1.981, 7.881], [0.315, 0.647, 5.861], [2.649, 8.297, 10.465], [5.934, 2.507, 5.455], [5.158, 8.145, 8.22], [6.084, 10.324, 11.87], [8.263, 3.222, 11.497], [3.044, 1.344, 8.914], [1.548, 4.788, 10.969], [5.305, 6.587, 7.837], [2.155, 2.94, 13.894], [7.894, 6.068, 7.357], [4.874, 4.398, 10.849], [7.062, 10.428, 5.409], [6.984, 2.949, 9.256], [6.581, 5.103, 5.297], [7.075, 1.338, 7.607], [5.059, 8.904, 5.172], [7.426, 7.683, 5.336], [5.234, 8.388, 9.77], [4.715, 9.343, 12.034], [6.045, 0.559, 10.397], [7.608, 4.062, 10.283], [0.003, 4.905, 5.884], [1.467, 10.311, 6.634], [2.9, 5.617, 5.678], [6.392, 8.9, 7.477], [5.436, 4.038, 5.763], [6.369, 4.053, 14.267], [4.217, 4.375, 12.293], [0.29, 9.456, 9.901], [0.161, 3.307, 5.731], [8.515, 2.015, 5.558], [6.4, 4.966, 10.833], [1.207, 9.732, 12.197], [1.968, 2.521, 12.318], [2.503, 2.716, 9.569], [9.301, 2.001, 11.231], [5.723, 1.856, 9.428], [7.073, 1.446, 5.989], [10.377, 5.223, 7.483], [4.625, 1.343, 8.187], [3.629, 8.592, 5.843], [8.724, 4.993, 9.593], [6.535, 8.962, 5.838], [9.963, 1.967, 6.261], [4.356, 5.309, 8.102], [0.122, 2.55, 10.538], [9.2, 5.596, 5.163], [1.568, 3.223, 10.866], [2.761, 0.261, 10.112], [4.188, 8.18, 10.961], [8.983, 9.936, 8.056], [1.372, 5.433, 5.21], [4.016, 4.548, 5.091], [2.956, 5.472, 7.304], [5.168, 4.098, 7.378], [2.117, 0.875, 7.708], [9.432, 1.018, 12.46], [3.246, 7.139, 5.271], [9.157, 5.873, 8.336], [8.656, 1.001, 10.035], [4.218, 7.761, 22.753], [9.426, 1.58, 17.124], [0.721, 10.575, 22.708], [5.969, 0.4, 18.664], [4.272, 9.286, 19.029], [0.72, 3.955, 21.218], [4.221, 9.207, 21.231], [0.857, 7.526, 15.556], [5.972, 5.37, 20.736], [2.348, 5.304, 18.582], [5.988, 9.6, 17.109], [7.647, 1.493, 18.905], [4.219, 3.954, 21.22], [2.474, 9.561, 17.095], [4.519, 9.169, 15.139], [5.972, 10.62, 20.746], [0.719, 5.32, 22.693], [7.718, 10.574, 22.707], [7.722, 5.321, 22.693], [2.47, 5.369, 20.737], [7.781, 4.102, 19.121], [7.582, 9.584, 15.017], [2.634, 0.349, 18.676], [7.717, 2.517, 22.749], [0.522, 6.679, 18.534], [7.717, 7.761, 22.751], [7.397, 9.406, 12.046], [5.969, 6.616, 22.323], [2.266, 6.039, 15.34], [4.218, 2.515, 22.751], [0.72, 9.208, 21.233], [7.756, 2.863, 17.398], [6.02, 10.603, 15.224], [2.471, 2.84, 20.936], [9.47, 8.094, 20.941], [7.72, 9.208, 21.232], [9.469, 10.62, 20.751], [6.248, 5.669, 15.348], [5.969, 8.094, 20.94], [2.469, 10.621, 20.748], [9.469, 6.615, 22.323], [9.468, 1.373, 22.332], [2.469, 6.616, 22.323], [0.716, 9.645, 19.098], [9.456, 5.372, 18.65], [0.72, 2.517, 22.748], [9.337, 10.625, 18.583], [5.969, 1.369, 22.33], [0.707, 4.132, 19.096], [0.864, 8.294, 17.412], [4.173, 4.642, 19.01], [9.659, 8.225, 13.021], [5.698, 6.999, 17.33], [6.461, 4.402, 16.957], [9.398, 4.161, 16.993], [9.469, 2.842, 20.937], [4.224, 10.573, 22.705], [7.914, 6.841, 15.658], [4.221, 5.32, 22.693], [7.978, 6.66, 18.532], [4.251, 6.294, 15.238], [1.406, 1.687, 18.052], [4.27, 8.411, 17.093], [9.47, 5.369, 20.735], [5.968, 2.841, 20.937], [7.718, 3.956, 21.218], [2.47, 8.095, 20.941], [6.441, 1.55, 16.518], [0.544, 2.887, 16.786], [2.47, 1.371, 22.331], [7.711, 9.454, 19.068], [0.72, 7.761, 22.752], [7.941, 7.974, 13.952], [3.636, 2.462, 14.362], [2.439, 7.175, 13.569], [6.263, 6.973, 13.688], [9.519, 9.113, 17.216], [2.017, 4.592, 13.96], [1.044, 2.388, 14.951], [5.193, 2.906, 13.309], [7.616, 8.125, 17.255], [4.295, 1.401, 18.584], [0.947, 8.386, 13.688], [9.454, 9.701, 11.774], [1.861, 4.538, 16.737], [2.627, 5.652, 12.26], [2.787, 6.956, 17.402], [5.914, 0.842, 13.171], [4.444, 7.688, 13.684], [4.943, 2.764, 10.58], [6.116, 5.461, 18.624]]}, "run_times": ["melt and quench of 2 cells with the learned potential PET-MAD, 64 runs (163 atoms): 2,967 to 6,470 s each on 4 vCPUs (AMD EPYC, Intel Xeon).", "r²SCAN relaxation, 128 runs (163 atoms): 99 to 826 s each on 16 vCPUs (AMD EPYC, Intel Xeon).", "HSE06 single point, 4 runs (163 atoms): 669 to 952 s each on 16 vCPUs (Intel Xeon)."]}